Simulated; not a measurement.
{"formula": "GeMoO4", "space_group": "I4_1md", "property": "refractive index and optical absorption", "method": {"name": "r²SCAN+U by independent particles, moved to HSE06's gap, without excitons, local fields, phonons or spin–orbit coupling", "program": "dft", "known_error": "We have no test on magnets, and in our tests on 54 other crystals with direct gaps over 1.2 eV, it missed the refractive index measured below the gap by 3% on average."}, "notes": ["In a magnet one shift for all transitions is crude, and those within an ion's own shell, which colour many such crystals, are missing.", "The onsets share the error of HSE06's gap. In our one test on a magnet of a 4d or 5d metal HSE06's gap was about 2 eV wider than the measured one, and in 44 magnetic insulators of 3d metals it missed by 0.7 eV on average.", "Coordinates of k are in the reciprocal axes of the conventional cell.", "The remaining notes are on the crystal's structure and ground state.", "The gap in r²SCAN+U may be too narrow, but a U on Mo or W can also open a gap in a crystal that is really a metal.", "r²SCAN+U can choose the wrong magnetic order, or give one to a crystal that really has none."], "caution": "Some of these results are doubtful; see the notes after them.", "values": {"refractive_index_at_long_wavelengths": 2.56, "electronic_permittivity": 6.55, "refractive_index_at_589_nm": 1.98, "refractive_index_at_589_nm_by_polarisation": {"across c": 2.01, "along c": 1.92}, "birefringence_at_long_wavelengths": 0.133, "birefringence_at_589_nm": 0.094, "abbe_number": null, "onset_of_direct_absorption_at_1_per_μm_eV": 1.15, "onset_above_band_gap_eV": 0.56, "onset_of_direct_absorption_at_10_per_μm_eV": 1.45, "direct_absorption_at_589_nm_per_μm": 14, "efficiency_of_an_ideal_solar_cell_0.5_μm_thick_by_direct_absorption_percent": 12.3}, "structure": {"cell": {"a": 6.404, "c": 6.113}, "sites": [["Ge", "4a", 0, 0, 0], ["Mo", "4a", 0, 0, 0.4977], ["O", "8b", 0, 0.304, 0.0169], ["O", "8b", 0, 0.3067, 0.485]], "relaxed_in": "r²SCAN+U (U = 2.7 eV on Mo)", "starting_structure": "a calculated one from the Alexandria database"}, "ground_state": {"method": "r²SCAN+U", "program": "dft", "energy_above_hull_meV_per_atom": 32, "magnetic_order": "ferromagnetic"}, "notes_on_the_results": {"notes": ["Every transition is moved up by 0.16 eV, which makes the least direct gap 1.15 eV, as in HSE06. The band gap in HSE06 is 0.60 eV, and without phonons nothing is absorbed between the two.", "The transition across r²SCAN+U's least direct gap, at a point near k = (0, 0, 0.22), is weak: its Kane energy 2|p|²/m is 0.66 eV, as a mean over polarisations (0.99 across c and 0.00 along c). That is summed over the 2 transitions within about 0.03 eV of the lowest. No transition at that point up to 3.0 eV higher has a mean Kane energy of 1 eV.", "Some polarisation reaches 1 per μm at 1.15 eV, and at 1.37 eV all of them do, a spread of 0.21 eV. By axis, it is first reached at 1.15 eV across c and 1.37 eV along c.", "Up to 8 eV, the mean ε₂, smoothed, has peaks of 4.4 at 1.6 eV and 4.4 at 5.1 eV.", "Light of 589 nm lies above the direct gap, so the index there is the real part of a complex one, which we haven't tested and which can change fast with the wavelength. The mean index doesn't rise from 656 nm to 486, where it is 2.30 and 2.01, so it has no Abbe number.", "Sunlight (AM1.5G) offers 62.3 mA/cm² above the band gap of 0.60 eV, of which a film 500 nm thick on a mirror, with no reflection at its front, absorbs 41.7 by direct transitions. With only the radiative loss of a perfect absorber with that gap, a film's efficiency would be 12.3%. With so indirect a gap a real film also absorbs with a phonon's help, as silicon does, and could be far more efficient.", "HSE06 can hold up moments and open a false gap in a compound of a 4d or 5d metal that is really a metal, as many ruthenates and molybdates are.", "The remaining notes are on the crystal's structure and ground state.", "The gap depends on the magnetic order: on the k-points of the final runs in r²SCAN+U, an order with opposed spins at +10.7 meV per Mo has a gap about 0.5 eV wider than the given order's."]}, "run_times": {"this_property": ["HSE06 single point with band energies, 2 runs (12 atoms, 4×4×4 k-mesh, bands at 1 k-point, spin-polarised): 36 to 47 s each on 16 vCPUs (AMD EPYC).", "PBEsol+U single point, 4 runs (12 atoms, 3×3×3 k-mesh, spin-polarised): 4 to 11 s each on 4 vCPUs (AMD EPYC), summing to 29 s.", "PBEsol+U search for the lowest filling of the orbitals (12 atoms, 3×3×3 k-mesh, spin-polarised, light settings): 17 s on 4 vCPUs (AMD EPYC).", "r²SCAN+U single point with independent-particle optics, 2 runs (12 atoms, 384 k-points, spin-polarised): 66 s (1 k-point for the optics, 26 empty bands) and 7.2 min (41 empty bands) on 4 vCPUs (AMD EPYC).", "Together these used 58 vCPU-minutes."]}}